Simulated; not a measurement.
{"material": "amorphous Ge₈In₅Te₆₉Se₁₈", "family": "selector and phase-change alloys", "design": {"base": "Te", "second": "Ge", "second_percent": 8, "third": "Se", "third_percent": 18, "fourth": "In", "fourth_percent": 5}, "nominal_atomic_percent": {"Ge": 8.0, "In": 5.0, "Se": 18.0, "Te": 69.0}, "method": "One cell of this glass. A learned potential (a NEP) made a melt of about 100 atoms at 1400 K. The DFT code then cooled it on r²SCAN+rVV10's own forces, from 1200 to 300 K at 14 K/ps under 0.3 GPa, at Γ, with large-core PAW datasets, a cutoff of 300 eV, a smearing of 0.15 eV, steps of 10 fs and a loose convergence of the electrons. It then relaxed the atoms and the volume at 0 K, with its usual datasets. One cell's values scatter about the glass's. The load was chosen to bring six trial glasses near their measured densities when a learned potential cooled them. So fast a quench leaves more disorder than a real glass has, and the composition may really crystallise or unmix. The DFT code calculated the cells in r²SCAN+rVV10 at Γ, without spin. A cell counts as relaxed if no force is over 0.15 eV/Å. A learned potential proposes how the ions follow a strain or a field, and directions in which it slides are pinned. That can leave one cell's modulus a fifth too high. The moduli are Voigt's averages, an upper bound. Neighbours are counted within 0.4 Å of the sum of their covalent radii but not across four-membered rings, and their means are over the atoms. The mean bond length averages each kind of bond's median. The formation energy is from the elements' crystals, in the same build and at the same cutoff but on their own k-meshes, with no correction. The electrons' responses are plain r²SCAN's. ε∞ and the Born charges are by perturbation theory, on a shifted 2×2×2 mesh. The spectrum is the DFT code's, of independent electrons on a 2×2×2 mesh, with the empty bands raised by HSE06's shift. Tauc's line is fitted where α is 100,000 to 400,000 per cm. The index is at 1550 nm, from that spectrum alone. The index leaves out the defects' absorption, below the Tauc gap or under 0.25 eV in r²SCAN. From that cut up to the foot of the range of Tauc's fit, or to 0.2 eV above the cut if that is higher, ε₂ is capped by a curve of Tauc's form, (1 − cut/E)², which is scaled to meet the spectrum there, so that ε₂ falls to zero with no step. That shape is a choice. The cut, and the share of ε₂ that the cap keeps, are the whole glass's. A nearly gapless cell's index can be a fifth from the others'. In plain r²SCAN this cell's gap is 0.76 eV at Γ, but 0.70 eV on the spectrum's mesh, so a gap at Γ overstates its band gap.", "check_against_measurements": "None of these values has been checked against measurements.", "atoms_in_the_cell": {"Ge": 8, "In": 4, "Se": 18, "Te": 68}, "density_g_per_cm3": 5.426, "youngs_modulus_gpa": null, "mean_coordination": 2.408, "mean_bond_length_angstrom": 2.701, "formation_energy_ev_per_atom": 0.003, "static_dielectric_constant": 27.68, "refractive_index": 3.933, "tauc_gap_ev": 0.9, "bulk_modulus_gpa": null, "shear_modulus_gpa": null, "electronic_dielectric_constant": 14.165, "hse06_gap_between_levels_at_gamma_ev": 1.095, "failures": [], "structure_relaxed_by_dft": {"cubic_cell_side_angstrom": 15.05, "positions_angstrom": {"Ge": [[2.253, 5.133, 3.314], [3.653, 3.5, 6.441], [4.28, 12.848, 3.401], [1.473, 8.634, 6.64], [6.495, 7.179, 0.161], [14.026, 8.529, 12.184], [0.546, 3.766, 8.617], [6.245, 8.443, 11.294]], "In": [[10.253, 9.185, 11.29], [13.381, 10.021, 8.789], [10.673, 10.215, 0.954], [4.959, 9.371, 7.819]], "Se": [[14.262, 10.632, 11.144], [7.196, 8.801, 1.72], [6.238, 10.815, 11.285], [14.458, 7.959, 7.631], [3.866, 3.538, 3.938], [3.137, 1.311, 0.246], [0.878, 4.248, 1.581], [10.948, 9.183, 8.807], [14.185, 12.003, 7.303], [1.885, 1.871, 9.601], [11.875, 8.278, 13.168], [8.341, 7.393, 11.155], [2.65, 6.538, 6.801], [13.92, 14.514, 11.971], [5.051, 7.431, 9.517], [4.393, 1.056, 6.644], [5.743, 11.285, 4.456], [13.069, 9.743, 2.11]], "Te": [[7.394, 4.522, 8.589], [11.211, 5.109, 11.28], [8.612, 14.945, 9.764], [12.483, 6.122, 0.859], [0.778, 13.569, 2.349], [9.627, 11.835, 3.099], [13.493, 1.923, 3.617], [4.827, 8.078, 13.46], [6.178, 0.938, 12.777], [1.876, 1.933, 13.204], [14.005, 0.411, 14.382], [9.317, 3.16, 11.716], [2.064, 13.016, 4.763], [8.243, 14.803, 14.22], [7.0, 13.214, 1.123], [13.582, 14.222, 3.966], [1.093, 8.874, 4.005], [1.372, 14.064, 11.563], [2.555, 10.685, 7.787], [10.05, 7.271, 1.717], [11.476, 14.898, 6.459], [3.502, 11.276, 1.452], [9.583, 11.732, 12.346], [1.735, 4.839, 13.558], [2.73, 5.765, 11.126], [0.616, 8.287, 14.199], [10.523, 0.691, 11.673], [3.213, 7.52, 2.805], [9.89, 2.742, 3.673], [2.027, 11.66, 12.812], [0.871, 2.764, 6.089], [5.099, 4.458, 11.893], [10.888, 10.713, 5.275], [8.914, 0.255, 4.552], [5.48, 15.038, 2.72], [4.823, 14.184, 11.168], [4.342, 12.477, 14.165], [14.516, 6.517, 10.528], [11.604, 2.163, 1.54], [11.822, 7.802, 4.445], [11.116, 2.881, 7.708], [1.109, 1.619, 1.935], [8.418, 3.552, 14.96], [5.061, 5.19, 0.961], [8.405, 8.431, 6.72], [12.844, 5.296, 3.501], [8.882, 6.264, 14.29], [7.332, 12.621, 5.933], [12.003, 11.753, 13.84], [13.356, 2.349, 9.367], [14.054, 4.697, 12.596], [6.473, 4.845, 6.011], [5.92, 7.899, 5.553], [14.832, 10.577, 0.46], [0.557, 5.597, 5.335], [5.297, 3.004, 9.583], [2.024, 0.306, 7.559], [13.652, 11.135, 4.916], [8.144, 10.252, 14.587], [10.892, 5.561, 8.467], [10.059, 13.249, 8.199], [7.004, 11.211, 8.787], [13.788, 14.8, 8.28], [7.203, 3.904, 2.366], [11.681, 14.081, 0.314], [9.68, 6.29, 5.531], [7.986, 2.22, 6.505], [5.749, 13.743, 8.378]]}}, "notes_on_the_results": {"why_null": "Values of youngs_modulus_gpa, bulk_modulus_gpa and shear_modulus_gpa that aren't known to be sound are left out."}, "run_times": ["melt and quench on a learned NEP in LAMMPS, and an anneal on PET-MAD-S 1.6, of which only 4 hot melts are used here, 6 runs (98 to 102 atoms): 788 to 1,038 s each on 4 vCPUs (AMD EPYC).", "r²SCAN+rVV10 dynamics in the DFT code, for one of a quench's four stages, 16 runs (98 to 102 atoms): 200 to 308 s each on one H100.", "r²SCAN+rVV10 relaxation, 4 runs (98 to 102 atoms): 548 to 971 s each on 8 vCPUs (Intel Xeon).", "r²SCAN optical spectrum and HSE06 levels in the DFT code, 4 runs (98 to 102 atoms): 146 to 488 s each on 16 vCPUs (AMD EPYC, Intel Xeon).", "r²SCAN+rVV10 elastic constants in the DFT code, with the ions' moves proposed by the learned potential PET-MAD-S 1.6, 4 runs (98 to 102 atoms): 340 to 855 s each on 16 vCPUs (AMD EPYC, Intel Xeon).", "r²SCAN response to a field in the DFT code, 3 runs (98 to 102 atoms): 29 to 33 s each on one H100.", "r²SCAN+rVV10 force constants in the DFT code, along moves proposed by the learned potential PET-MAD-S 1.6, 3 runs (98 to 102 atoms): 172 to 261 s each on 16 vCPUs (AMD EPYC)."]}